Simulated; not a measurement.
{"series": "W on C's site in different crystals, at a charge of +2, as a scatterer of heat", "what_changes": "the host, in order of its own conductivity", "about": "These values are gathered from the members' own records, and the series may have further members that aren't given here. A pair of members is compared in the methods that have both. The methods disagree on it if two put it in opposite orders, each by more than any stated margin, and it's otherwise too close to tell if one is within that margin. Signs are counted likewise. A percentage is null where the mean size is within the margin. Agreement between methods doesn't show that they're right.", "quantities": [{"quantity": "the thermal resistivity that 1e20 defects per cm³ add at 300 K, in m K/kW", "methods_and_checks": ["Each value is from VASP's force constants in that method, our T-matrix for one defect, and phono3py's Boltzmann equation, with our own sum over the three lowest branches. HSE06 and PBEsol take part of their force constants from r²SCAN, so the three aren't independent. Scattering by free carriers is left out, and for dopants that give them the measured added resistivity is typically four times r²SCAN's. For other impurities r²SCAN's is typically off by a factor of 1.6, either way. Both missed our pass mark of 1.5. Defects nearly always lower the conductivity, so the tally of signs says little here."], "members": [{"member": "4H-SiC", "note": "It's at 2b (0.3333, 0.6667, 0.4381). In r²SCAN the guest has moved 1.5 Å off the site of the C that it replaces, so it isn't a plain substitution, and is more like an interstitial beside a vacancy.", "r²SCAN": 10.3, "HSE06": 9.97, "PBEsol": 10.8}, {"member": "3C-SiC", "note": "In r²SCAN the guest has moved 0.9 Å off the site of the C that it replaces, so it isn't a plain substitution.", "r²SCAN": 6.84, "HSE06": 6.78, "PBEsol": 7.29}, {"member": "diamond", "note": "In r²SCAN the guest has moved 0.5 Å off the site of the C that it replaces, so it isn't a plain substitution.", "r²SCAN": 2.75, "HSE06": 2.52, "PBEsol": 2.67}], "agreement": {"all methods": {"on_each_member's_sign": {"agree": 3, "disagree": 0}, "on_each_pair's_order": {"agree": 3, "disagree": 0}}, "HSE06 against r²SCAN": {"on_each_member's_sign": {"agree": 3, "disagree": 0}, "on_each_pair's_order": {"agree": 3, "disagree": 0}, "mean_difference": -0.207, "mean_absolute_difference_as_percent_of_the_mean_size": 3.1, "mean_absolute_difference_in_changes_between_members_as_percent_of_their_mean_size": 3.6}, "PBEsol against r²SCAN": {"on_each_member's_sign": {"agree": 3, "disagree": 0}, "on_each_pair's_order": {"agree": 3, "disagree": 0}, "mean_difference": 0.29, "mean_absolute_difference_as_percent_of_the_mean_size": 5.2, "mean_absolute_difference_in_changes_between_members_as_percent_of_their_mean_size": 7.7}}}, {"quantity": "the fall in the conductivity, as a mean over directions, at 300 K with 1e20 defects per cm³, in per cent", "methods_and_checks": ["Each value is from VASP's force constants in that method, our T-matrix for one defect, and phono3py's Boltzmann equation, with our own sum over the three lowest branches. HSE06 and PBEsol take part of their force constants from r²SCAN, so the three aren't independent. Scattering by free carriers is left out, and for dopants that give them the measured added resistivity is typically four times r²SCAN's. For other impurities r²SCAN's is typically off by a factor of 1.6, either way. Both missed our pass mark of 1.5. Defects nearly always lower the conductivity, so the tally of signs says little here."], "members": [{"member": "4H-SiC", "note": "It's at 2b (0.3333, 0.6667, 0.4381). In r²SCAN the guest has moved 1.5 Å off the site of the C that it replaces, so it isn't a plain substitution, and is more like an interstitial beside a vacancy.", "r²SCAN": 80.9, "HSE06": 81.9, "PBEsol": 81.8}, {"member": "3C-SiC", "note": "In r²SCAN the guest has moved 0.9 Å off the site of the C that it replaces, so it isn't a plain substitution.", "r²SCAN": 76.5, "HSE06": 77.8, "PBEsol": 77.1}, {"member": "diamond", "note": "In r²SCAN the guest has moved 0.5 Å off the site of the C that it replaces, so it isn't a plain substitution.", "r²SCAN": 86.1, "HSE06": 86.3, "PBEsol": 85.6}], "agreement": {"margin": 1.0, "all methods": {"on_each_member's_sign": {"agree": 3, "disagree": 0}, "on_each_pair's_order": {"agree": 3, "disagree": 0}}, "HSE06 against r²SCAN": {"on_each_member's_sign": {"agree": 3, "disagree": 0}, "on_each_pair's_order": {"agree": 3, "disagree": 0}, "mean_difference": 0.833, "mean_absolute_difference_as_percent_of_the_mean_size": 1.0, "mean_absolute_difference_in_changes_between_members_as_percent_of_their_mean_size": 11.5}, "PBEsol against r²SCAN": {"on_each_member's_sign": {"agree": 3, "disagree": 0}, "on_each_pair's_order": {"agree": 3, "disagree": 0}, "mean_difference": 0.333, "mean_absolute_difference_as_percent_of_the_mean_size": 0.8, "mean_absolute_difference_in_changes_between_members_as_percent_of_their_mean_size": 14.6}}}, {"quantity": "the guest's mean stiffness against being moved alone, as a change in per cent from that of the atom that it replaces", "methods_and_checks": ["Each value is from VASP's force constants in that method, our T-matrix for one defect, and phono3py's Boltzmann equation, with our own sum over the three lowest branches. HSE06 and PBEsol take part of their force constants from r²SCAN, so the three aren't independent. Scattering by free carriers is left out, and for dopants that give them the measured added resistivity is typically four times r²SCAN's. For other impurities r²SCAN's is typically off by a factor of 1.6, either way. Both missed our pass mark of 1.5."], "members": [{"member": "4H-SiC", "note": "It's at 2b (0.3333, 0.6667, 0.4381). In r²SCAN the guest has moved 1.5 Å off the site of the C that it replaces, so it isn't a plain substitution, and is more like an interstitial beside a vacancy.", "r²SCAN": 35.0, "HSE06": 37.0, "PBEsol": 37.0}, {"member": "3C-SiC", "note": "In r²SCAN the guest has moved 0.9 Å off the site of the C that it replaces, so it isn't a plain substitution.", "r²SCAN": 21.0, "HSE06": 19.0, "PBEsol": 19.0}, {"member": "diamond", "note": "In r²SCAN the guest has moved 0.5 Å off the site of the C that it replaces, so it isn't a plain substitution.", "r²SCAN": 40.0, "HSE06": 38.0, "PBEsol": 40.0}], "agreement": {"margin": 2.0, "all methods": {"on_each_member's_sign": {"agree": 3, "disagree": 0}, "on_each_pair's_order": {"agree": 2, "disagree": 0, "too_close_to_tell": 1}}, "HSE06 against r²SCAN": {"on_each_member's_sign": {"agree": 3, "disagree": 0}, "on_each_pair's_order": {"agree": 2, "disagree": 0, "too_close_to_tell": 1}, "mean_difference": -0.667, "mean_absolute_difference_as_percent_of_the_mean_size": 6.2, "mean_absolute_difference_in_changes_between_members_as_percent_of_their_mean_size": 21.1}, "PBEsol against r²SCAN": {"on_each_member's_sign": {"agree": 3, "disagree": 0}, "on_each_pair's_order": {"agree": 3, "disagree": 0}, "mean_difference": 0.0, "mean_absolute_difference_as_percent_of_the_mean_size": 4.2, "mean_absolute_difference_in_changes_between_members_as_percent_of_their_mean_size": 21.1}}}]}